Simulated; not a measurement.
{"formula": "HgMo6S8", "space_group": "R-3", "property": "electric field gradients and quadrupole couplings", "method": {"name": "r²SCAN", "program": "dft", "known_error": "These runs use's own PAW data, which differ from the ground state's."}, "notes": ["The gradients are for atoms at rest. Vzz is the tensor's principal value of largest size. A coupling is the size of eQVzz/h, for the isotope's tabulated quadrupole moment Q (Stone, IAEA, INDC(NDS)-0833, 2021). A site's number counts its element's sites in the structure's order.", "Spin–orbit coupling is left out, which can move the gradients at and beside Hg. In our tests it moved some heavy elements' by next to nothing, and Bi's in Bi₂Se₃ by over half.", "We haven't compared a gradient at Hg with measurement, so the known error doesn't cover it."], "caution": "Some of these results are doubtful; see the notes after them.", "values": {"sites": {"Hg": {"Vzz_1e21_V_per_m2": -51.2, "asymmetry": 0.0, "Vzz_axis": "along c (towards a neighbouring S)", "isotope": "201Hg", "quadrupole_coupling_size_MHz": 479, "highest_NQR_line_MHz": 239}, "Mo": {"Vzz_1e21_V_per_m2": 1.54, "asymmetry": 0.78, "isotope": "95Mo", "quadrupole_coupling_size_MHz": 0.818, "highest_NQR_line_MHz": 0.224}, "S1": {"Vzz_1e21_V_per_m2": 10.8, "asymmetry": 0.0, "isotope": "33S", "quadrupole_coupling_size_MHz": 18.1, "highest_NQR_line_MHz": 9.04}, "S2": {"Vzz_1e21_V_per_m2": -3.95, "asymmetry": 0.46, "isotope": "33S", "quadrupole_coupling_size_MHz": 6.63, "highest_NQR_line_MHz": 3.43}}}, "structure": {"cell": {"a": 9.528, "c": 10.709}, "sites": [["Hg", "3a", 0, 0, 0], ["Mo", "18f", 0.013, 0.171, 0.395], ["S", "6c", 0, 0, 0.2246], ["S", "18f", 0.0228, 0.3856, 0.2551]], "relaxed_in": "r²SCAN", "starting_structure": "a calculated one from the Materials Cloud three-dimensional crystals database, as copied in the data set Massive Atomic Diversity"}, "ground_state": {"method": "r²SCAN", "program": "dft", "energy_above_hull_meV_per_atom": 37, "magnetic_order": "none"}, "notes_on_the_results": {"notes": ["At Mo, S1 and S2, a coarser mesh of k-points may change the gradient by up to a quarter, or by 0.04 × 10²¹ V/m² where it is small."]}, "run_times": {"this_property": ["r²SCAN single point with electric field gradients (15 atoms, 686 k-points): 1.9 min on 4 vCPUs (Intel Xeon).", "r²SCAN single point with electric field gradients on a coarser k-mesh as a check (15 atoms, 324 k-points): 56 s on 4 vCPUs (Intel Xeon).", "Together these used 11 vCPU-minutes."]}}